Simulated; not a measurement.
{"formula": "Fr2Np2O7", "space_group": "C2/m", "property": "orbital make-up of the electronic states", "method": {"name": "r²SCAN+U (U = 1 eV on Np), with Löwdin's projections of the states", "program": "dft", "known_error": "We haven't tested it with a U on an f shell, and without a U another choice of orbitals often changes a share by 10 to 60% of itself, and typically moves a centre by 0.1 eV, or by 0.3 for an early metal's d and 0.7 for a metal's p."}, "notes": ["The DFT code projects the states on free atoms' orbitals, made orthogonal by Löwdin's method, and our own script averages over energy, so counts and shares are approximate.", "A shell's centre is the mean energy of the middle 80% of its filled states, over all its element's atoms, and its marks are the means around their 10% and 90% points. Its count includes its share of the bonds, so a formally empty shell has one too.", "What a shell has below the lowest energy that is counted, as in the 2s bands of N, O and F, is left out, so its count can be short.", "Energies are from the valence-band top, and states are counted down to −12 eV. A shell may have gaps between its marks, so its centre is a mean and needn't be a level. Weight in a distant band can pull a mark far out, and the centre too.", "The U lowers the filled states of the shell that it acts on and raises the empty ones, so these figures depend on its size.", "In reality the 5f states of Np are much changed by spin–orbit coupling and by correlation, which are left out, so their figures are only a rough guide.", "The shares of the highest filled and the lowest empty state are means over any states that are degenerate with them. Those within 0.3 eV can differ, since a flatter band nearby can outweigh that state.", "The rest of the states lies in shells that aren't named, such as most elements' outer s, or in no orbital, as between the atoms. Most metals' empty p shells aren't projected on, so their neighbours' counts and shares take in part of that weight.", "The d shell of Np is wide enough to take in part of the neighbours' states, so its weight in the filled states can be too high.", "The remaining notes are on the crystal's structure and ground state.", "Nearly all the compounds of Fr from which the hull is built are copies of like elements' compounds, so a missing competing phase is likelier than usual.", "The ground state's moments on neptunium are the spins alone, without the orbital moments that spin–orbit coupling brings. The real moments on neptunium, and their order, may be quite different, or they may vanish.", "With spin–orbit coupling a gap in r²SCAN+U is usually too narrow, so it needn't be nearer the real one than the gap without.", "r²SCAN+U can choose the wrong magnetic order, or give one to a crystal that really has none."], "caution": "The crystal's structure or ground state is in some doubt; see the notes after the results.", "values": {"filled_shells": {"Np 6d": {"electrons_per_atom": 1.7, "centre_eV": -3.25, "lower_mark_eV": -4.7, "upper_mark_eV": -2.2}, "Np 5f": {"electrons_per_atom": 3.6, "centre_eV": -1.54, "lower_mark_eV": -2.9, "upper_mark_eV": -0.1}, "O 2p": {"electrons_per_atom": 4.5, "centre_eV": -2.34, "lower_mark_eV": -3.7, "upper_mark_eV": -0.6}}, "shares_within_0.3_eV_of_the_valence_band_top_percent": {"O 2p": 48, "Np 5f": 47, "the rest": 4}, "shares_within_0.3_eV_of_the_conduction_band_bottom_percent": {"Np 5f": 91, "O 2p": 5, "Np 6d": 2, "the rest": 2}, "shares_of_the_highest_filled_state_percent": {"O 2p": 74, "Np 5f": 15, "the rest": 10}, "shares_of_the_lowest_empty_state_percent": {"Np 5f": 96, "O 2p": 2, "Np 6d": 2, "the rest": 1}}, "structure": {"cell": {"a": 14.343, "b": 4.397, "c": 7.664, "beta": 113.74}, "sites": [["Fr", "4i", 0.4005, 0, 0.6032], ["Np", "4i", 0.1492, 0, 0.991], ["O", "2a", 0, 0, 0], ["O", "4i", 0.093, 0, 0.7311], ["O", "4i", 0.2044, 0, 0.2507], ["O", "4i", 0.3109, 0, 0.0027]], "relaxed_in": "r²SCAN+U (U = 1 eV on Np)", "starting_structure": "a guess, made by putting other elements into another crystal's structure, with its cell estimated from like compounds, by learned potentials and a fit to DFT's volumes"}, "ground_state": {"method": "r²SCAN+U", "program": "dft", "energy_above_hull_meV_per_atom": 0, "magnetic_order": "antiferromagnetic"}, "notes_on_the_results": {"notes": ["The remaining notes are on the crystal's structure and ground state.", "The electrons with a U may settle in several states, and this is the lowest that a search found in this cell."]}, "run_times": {"this_property": ["r²SCAN+U single point with density of states (11 atoms, 144 k-points, 1,352-point k-mesh for the density of states, spin-polarised): 4.4 min on 16 vCPUs (Intel Xeon)."]}}